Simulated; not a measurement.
{"step": "MoO2Br2* → MoO2Br* + Br*", "covered_by": "Si*, 21 in the cell, or 16.9 a nm²", "face": "tetragonal MoSi₂(112)", "about": "Part of a network of reactions for the thermal atomic layer deposition of MoSi2 on itself. The slab was cut from the crystal at rev-vdW-DF2's lattice (a = 3.215, c = 7.867 Å), and is 8.3 Å thick, with its lowest 57% of atoms held and Si outermost. In rev-vdW-DF2 it had the lowest surface energy of 19 endings of 9 low-index faces that aren't polar, each in its smallest cell, at chemical potentials midway between those of the film's equilibria with its two neighbouring solids. In rev-vdW-DF2's tests of this slab with Cl, CO and an adatom, a finer k-mesh than the energies' moved an energy of adsorption by up to 0.02 eV (1.8%), a wider cell (where the site was the same) by 0.03 eV (2.3%), and more held layers by 0.09 eV (7.4%), where the percentages are of those energies' mean size. Its outer atoms shift off their symmetric places, in patterns that lie within 0.02 eV a cell of one another. The film is taken to be this form of the crystal, though it may grow in another, or be amorphous.", "method": "Plane-wave PAW DFT in our DFT code. rev-vdW-DF2 made the structures and vibrations, from starts that learned potentials proposed, and r²SCAN+rVV10, optB88-vdW and RPBE are single points on those structures. optB88-vdW is close kin to rev-vdW-DF2, so their agreement shows little. RPBE has no dispersion, so it binds large fragments too weakly, to the slab and to each other. A star marks what is adsorbed. Energies are electronic, with no zero-point energy unless they say so. PET-MAD ran with D3 dispersion. The slab is Mo24Si60, with its lowest 48 atoms held, in a cell of 1.24 nm² by 27.5 Å, with a dipole correction. Its k-mesh is 2×2 shifted for structures and 3×3 for energies, which are extrapolated from a Gaussian smearing of 0.2 eV. Each energy had a search for lower electronic states. rev-vdW-DF2's also tested for a magnet, and the other methods have spin only where it found one. In a bond or a structure the slab's atoms are marked (s) and the layer's (l), and z is from the slab's highest atom under the layer alone. Atoms count as bonded within 1.22 times the sum of their covalent radii plus 0.1 Å, and hollows of different stacking aren't told apart. Wavenumbers are with the slab held still, so by the reduced mass the stretch of a bond to one of its atoms is too low, by up to about half where that atom is much the lighter. The layer is held still too, so the stretch of a heavy atom's bond to one of its light atoms can be several times too low. The layer serves as the surface. Its atoms stay near their places in the lowest arrangement found in which all touch the slab, and none of the slab's moves by over about 1.8 Å. Each energy is taken against that layer alone. Whatever the equation names is added to the whole layer. Whether such a layer would form, or last at a process's temperature, isn't tested here. Each reactant and product is at its lowest found, in a cell of its own with the whole layer.", "the_layer_alone_in_rev-vdW-DF2": {"copies_by_their_bonds": {"Si to 1 Si": 10, "Si to 1 Mo and 2 Si": 5, "Si to 1 Mo and 3 Si": 2, "no bond to the slab": 2, "Si to 1 Mo and 1 Si": 1, "Si to 1 Mo and 4 Si": 1}, "contacts_of_bonding_length_between_copies": {"Si–Si": 33}, "it_rebuilds_the_face": "It moves atoms of the slab by up to about 1.6 Å."}, "search": "The learned potential PET-MAD began 18 scans and 40 guesses with the bonds half made, and refined the lowest. DFT tried 3 of its lowest paths, and a lower one may exist. Moves between sites are taken to be faster than the step.", "known_errors": ["Against 15 barriers of small molecules on Ru, Rh, Ir and NiAl, derived from measurements (three are those of functionals that match molecular beams, one of them RPBE), the mean absolute error was 0.41 eV (46% of the mean size) in rev-vdW-DF2, 0.50 (55%) in r²SCAN+rVV10, 0.35 (39%) in optB88-vdW and 0.16 (18%) in RPBE. On average rev-vdW-DF2 put the 7 from the gas 0.56 eV (77%) too low, the 5 splittings on the surface 0.29 eV (31%) too low and the 3 recombinations 0.28 eV (22%) too high. In rev-vdW-DF2, 29 differences between them of over 0.2 eV (0.87 on average) were 58% off, and 86% had the right sign. So rev-vdW-DF2 missed our pass mark (0.2 eV and 25%, with differences under 50% off and 85% right in sign). RPBE met it. Trends between faces are barely tested. No measured case had a halogen, a precursor or a large ligand, or was on Mo or a silicide.", "In all 26 whole reactions that were checked against tabulated enthalpies (of metal halides, carbonyls and RuO₄), all four methods put the way from the gaseous precursor to the film too far uphill, by a mean 1.6 to 1.9 eV a molecule (47% to 57% of the mean size). Their spread doesn't show this error, and how it's shared among the steps is unknown.", "That check is of clean faces. Among spectators only two values were checked, water's binding among O on Ru and CO's barrier to burning among O on Rh (with 0.44 of a layer, against the measured 0.5), and the mean absolute error was 0.18 eV (20% of the mean size) in rev-vdW-DF2, 0.33 (37%) in r²SCAN+rVV10, 0.18 (21%) in optB88-vdW and 0.27 (30%) in RPBE. These are too few for a pass.", "A lower arrangement may exist. A fragment that is no step's reactant has seldom had such a start.", "Of 161 random states and tops on covered faces, a search twice as long from another seed found one lower by over 0.1 eV for 29 (18%), by 1.12 eV at most, and only a higher one for 25. It found one for 1 of the 2 that had none.", "In 14 random cases with no spin in the narrower cells, VASP's r²SCAN+rVV10 gave the saddles' heights over their two ends within 0.008 eV of this program's on average (1.0% of their mean size), and 0.04 eV at worst."], "outcome": "The top is a saddle that was converged on DFT's forces, with a negative curvature along its mode. DFT relaxations from its two sides gave the structures before and after it. Those could stop at 0.05 eV/Å, so either may be a shelf and no true minimum.", "top_above_the_reactants_eV": {"covered": {"r²SCAN+rVV10": 0.13, "optB88-vdW": 0.06, "RPBE": -0.05}, "clean": {"rev-vdW-DF2": 0.11, "r²SCAN+rVV10": -0.08, "optB88-vdW": 0.15, "RPBE": 0.11}}, "top_above_the_free_molecule_eV": {"covered": {"r²SCAN+rVV10": -2.87, "optB88-vdW": -2.53, "RPBE": -1.13, "signs": "agree"}, "clean": {"rev-vdW-DF2": -2.93, "r²SCAN+rVV10": -3.42, "optB88-vdW": -2.95, "RPBE": -1.32}}, "rise_of_the_top_from_the_clean_face_eV": {"r²SCAN+rVV10": 0.55, "optB88-vdW": 0.41, "RPBE": 0.19, "signs": "agree"}, "rates": {"about": "By transition-state theory, at kT/h over the highest in free energy of the top and the two sides, with no tunnelling, diffusion or count of equivalent paths. Where two fragments meet, a constant is per site, and is to be multiplied by both coverages. The adsorbate's atoms vibrate harmonically on a rigid slab, with imaginary modes and those under 50 cm⁻¹ raised to that, which understates the entropy of what is loosely bound. They leave out the layer's own vibrations and the entropy of its arrangements. The products apart have no energy here, so no rise to them is counted.", "°C": [200, 300, 400], "forward": {"rev-vdW-DF2_zero_point_change_to_the_top_eV": -0.01, "rev-vdW-DF2_prefactor_over_the_top_at_300_°C_per_s": "2.9e+12", "log10_rate_constant_per_s": {"rev-vdW-DF2": [11.3, 11.5, 11.7], "r²SCAN+rVV10": [11.2, 11.4, 11.6], "optB88-vdW": [11.9, 12.0, 12.1], "RPBE": [13.0, 13.0, 12.9], "range": [1.8, 1.6, 1.3], "range_without_RPBE": [0.7, 0.6, 0.5]}}, "from_the_gas": {"about": "Of an ideal gas that is trapped at every collision, and then either leaves or takes this step, on 15 sites a nm².", "collisions_per_site_and_s_at_10_Pa": [4800.0, 4300.0, 4000.0], "log10_chance_per_collision": {"rev-vdW-DF2": [0.0, 0.0, 0.0], "r²SCAN+rVV10": [0.0, 0.0, 0.0], "optB88-vdW": [0.0, 0.0, 0.0], "RPBE": [0.0, 0.0, 0.0], "range": [0.0, 0.0, 0.0], "range_without_RPBE": [0.0, 0.0, 0.0]}}}, "in_rev-vdW-DF2": {"apart": {"MoO2Br2*": "Mo to 1 Si; O to 1 Si"}, "along_the_path": {"before": {"eV_against_the_top_on_the_structures_mesh": -0.03, "parting_Mo1–Br3_Å": 2.87, "bonded": "Mo to 1 Si; Br to 1 Si; O to 1 Si"}, "top": {"eV_against_the_top_on_the_structures_mesh": 0.0, "parting_Mo1–Br3_Å": 3.33, "bonded": "Mo to 1 Si; Br to 1 Si; O to 1 Si"}, "after": {"eV_against_the_top_on_the_structures_mesh": -0.01, "parting_Mo1–Br3_Å": 3.75, "bonded": "Mo to 1 Si; Br to 1 Si; O to 1 Si"}}, "at_the_top": {"bonds_to_the_slab_Å": {"Mo1–Si(l)": [2.48], "Br3–Si(l)": [2.29], "O5–Si(l)": [1.67]}, "own_bonds_Å": {"Mo1–Br2": 2.48, "Mo1–O4": 1.69, "Mo1–O5": 1.88}, "bader_charge_e": -1.51, "bader_charges_e": {"Mo1": 1.7, "Br2": -0.5, "Br3": -0.61, "O4": -0.76, "O5": -1.33}, "work_function_eV": {"the_layer_alone": 4.61, "with_it": 4.88}, "moment_of_the_cell_μB": 0.89, "wavenumbers_cm-1": "16i 34 38 54 75 104 116 139 171 187 229 284 361 748 961", "structure_Å": "Mo1 0.00 0.00 4.13; Br2 0.00 2.40 4.77; Br3 -3.05 0.44 5.40; O4 -0.41 -1.43 4.93; O5 1.72 -0.19 3.40; Si(l) -1.21 -0.32 1.99; Si(l) -3.16 0.41 3.11; Si(l) 2.54 -0.76 2.06"}}, "notes": ["Where a top lies below the reactants or the products, the barrier is only the rise to the higher of those."], "doubts": ["Some of these results are doubtful; see the notes after them."], "notes_on_the_results": {"doubts": ["MoO2Br2* moves distant atoms of the slab or the layer by up to 1.16 Å, so its energy may include a change of the face itself.", "In rev-vdW-DF2 3 of 5 starts of MoO2Br2* on the clean face didn't stay as they were. The lowest of those became MoO2* + 2 Br*, 1.08 eV below the given state, which may be short-lived.", "The top moves distant atoms of the slab or the layer by up to 0.78 Å, so its energy may include a change of the face itself."]}, "run_times": ["a search for a fragment's layers with the learned potential PET-MAD (113 atoms): 2,237 s on 16 vCPUs (AMD EPYC).", "anneals by molecular dynamics, and relaxations with a learned potential, and not DFT (105 atoms): 147 s on one shared H100.", "relaxations with a learned potential, and not DFT (105 atoms): 1 s on one shared H100.", "rev-vdW-DF2 relaxation of a slab in our DFT code, 5 runs (105 atoms): 83 to 155 s each on 16 vCPUs (AMD EPYC).", "rev-vdW-DF2 single point on a slab in our DFT code, with a search for lower electronic states, 5 runs (105 atoms): 18 to 253 s each on 16 vCPUs (AMD EPYC).", "a search for a fragment's poses with the learned potential PET-MAD (110 atoms): 2,247 s on 16 vCPUs (Intel Xeon).", "a search for a step's saddles with the learned potential PET-MAD (110 atoms): 900 s on 16 vCPUs (AMD EPYC).", "rev-vdW-DF2 search for a saddle and its ends in our DFT code, with the learned potential PET-MAD choosing the steps (110 atoms): 2,497 s on 16 vCPUs (Intel Xeon).", "r²SCAN+rVV10 single point on a slab in our DFT code, with a search for lower electronic states, 2 runs (105 atoms): 147 to 304 s each on 16 vCPUs (AMD EPYC, Intel Xeon).", "optB88-vdW single point on a slab in our DFT code, with a search for lower electronic states, 2 runs (105 atoms): 37 to 45 s each on 16 vCPUs (AMD EPYC).", "RPBE single point on a slab in our DFT code, with a search for lower electronic states, 2 runs (105 atoms): 45 to 61 s each on 16 vCPUs (Intel Xeon).", "rev-vdW-DF2 single point on a slab in our DFT code, with a search for lower electronic states (110 atoms): 362 s on 32 vCPUs (Intel Xeon).", "r²SCAN+rVV10 single point on a slab in our DFT code, with a search for lower electronic states (110 atoms): 247 s on 32 vCPUs (AMD EPYC).", "optB88-vdW single point on a slab in our DFT code, with a search for lower electronic states (110 atoms): 201 s on 32 vCPUs (AMD EPYC).", "RPBE single point on a slab in our DFT code, with a search for lower electronic states (110 atoms): 121 s on 32 vCPUs (AMD EPYC).", "rev-vdW-DF2 force constants of an adsorbate by finite differences in our DFT code (110 atoms): 621 s on 16 vCPUs (AMD EPYC)."]}